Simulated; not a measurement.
{"title": "Selective deposition: H₂ [hydrogen] on what RuO₄ [ruthenium tetroxide] leaves on Si(100)-(2×1), with one H on each dimer atom", "notation": "A star marks what is bound to the surface. μ-O is an oxo ligand that also binds the face. Where an atom is called the face's, it may be the fragment's.", "series": [{"series": "Selective deposition: H₂ [hydrogen] on what RuO₄ [ruthenium tetroxide] leaves on each surface", "what_changes": "the surface"}, {"series": "Selective deposition: H₂ [hydrogen] on what each precursor leaves on Si(100)-(2×1), with one H on each dimer atom", "what_changes": "the precursor"}, {"series": "Selective deposition: each co-reactant on what RuO₄ [ruthenium tetroxide] leaves on Si(100)-(2×1), with one H on each dimer atom", "what_changes": "the co-reactant"}], "method": {"slab": "The slab was cut from the bulk crystal, with 7 atomic layers and an H-capped back. The lowest 2 layers and their H are held. It carries the product of the fastest first reaction that was found, RuO₄ → RuO₃* + O*, with further changes of bonds, opening one of the face's Si–Si bonds, with one of its O inserted into a bond of the face. For this record DFT relaxed all but the 32 held atoms of the slab's 85 (RuSi₅₆H₂₄O₄), in a periodic cell of 10.87 by 10.87 Å at 90° (1.18 nm²) that is 27.5 Å high.", "dft": "Plane-wave PAW DFT, with a cutoff of 540 eV (around which the plane waves fade out), a 2×2 mesh of k-points shifted from Γ by 0.5 and 0.5 of a step, Gaussian smearing of 0.01 eV and a dipole correction. Each gas is one molecule in a box, at the same cutoff. Structures were converged on r²SCAN+rVV10's own forces, to 0.03 eV/Å unless a doubt says otherwise, by our optimiser, in which a learned potential only chooses the next point. Each energy is then a single point with a search for lower electronic states, magnetic ones included. The values in HSE06-D3(BJ), optB88-vdW and rev-vdW-DF2 are such single points on r²SCAN+rVV10's structures, and not those methods' own minima or saddles. ωB97M-V was run only where r²SCAN+rVV10 gives the slab a gap of over 1.2 eV in all the states concerned.", "search_for_poses": "The bound state is the lowest unreacted one that the searches for reactions met, so only places near the reacting sites were tried.", "search_for_reactions": "The sorts of reaction were chosen by rule, from the molecule's groups and the face's sites. Each was searched with the potential PET-MAD (PET-MAD-S 1.6, learned from r²SCAN without spin), with D3(BJ) added, from many docked starts at a few sites of each kind, by climbing from half-made bonds and by driving them. A second search with a learned potential proposed further paths. DFT followed the likeliest paths of the likeliest sorts, going by their tops and by how firmly their products are held. A product is its own path's, and a lower one may lie at another site. A saddle has a negative curvature in DFT, and was followed down on both sides. No barrier was searched for between the gas, the bound state and a path's own start. A lower path, or another reaction altogether, may exist.", "warnings": "The optimiser's points go through the program's interface for dynamics, which can warn of a trajectory's energy whenever the search jumps to an unrelated structure. A real change of electronic state at a given structure shows against its single point, and is then listed as a doubt.", "states": "All of these are r²SCAN+rVV10's, unless a key names another method. An atom's number is its place in the cell, and a bonded neighbour is any atom within about 1.3 times the sum of the covalent radii, which at a saddle can be a mere contact. Energies count from the surface before the step, with any arriving gas far away. An imaginary wavenumber is from DFT's curvature along a direction that the optimiser's model gave, so its size is a lower limit. Bader's charges are left out where their basins were doubtful, and on a slab with covalent bonds between like atoms, where their signs can mislead. Löwdin's are on another scale, and are too positive by the electrons that their orbitals miss, as their mean shows. Atoms' moments are Hirshfeld's. A slab's gap and edges are those of the whole thin slab at its k-points, surface states and underside included, so they aren't the material's own. Those points omit Γ, so they can overstate even the slab's gap, and serve only to compare states. Where a molecule has no bound empty level, its LUMO is a state of its box. The dipole is the whole cell's, and is positive where its positive end is on top. Lists of vibrations hold the other atoms still, and so can give a smaller imaginary one. Positions are those of the molecule and the atoms that hold it, with the vacuum along +z."}, "known_errors": ["This method's transition states missed our check against measurements: r²SCAN+rVV10 put 18 of 19, mostly of small molecules on silicon and metals, lower against the gas than experiments do, and was off by 0.38 eV on average (76% of their mean size, or 3.7 decades in a rate at 250 °C), and rev-vdW-DF2 by 0.30 eV (59%). A second check judged r²SCAN+rVV10's mean errors by pass marks that we fixed beforehand. Its measurements are mostly of small molecules, and its desorptions mostly of weakly bound ones, near 200 K. The 55 free-energy barriers to desorption from metals were 22% off, mostly too high, which passes, but is no better than guessing one value for all (rev-vdW-DF2 was 30% off, mostly too low, and misses). Without Au and Ag r²SCAN+rVV10's error is 32%, which would miss. The 31 on bare oxides and graphite were 18% off, which passes (rev-vdW-DF2 was 29% off, and misses). The 20 prefactors of desorption were 1.5 decades off, mostly too high, which only just passes, but is no better than guessing one value for all. The 16 free-energy barriers to a first reaction on metals were 26% off, mostly too low, which misses (rev-vdW-DF2 was 26% off, mostly too low, and misses). The 14 free-energy barriers to a layer's decomposition on metals were 51% off, mostly too high, which misses, and is no better than guessing one value for all (rev-vdW-DF2 was 50% off, and misses). The worst was four times too high, in a perfect layer that left its fragments no free site, and 3 more layers gave no value. The 10 chances that a precursor reacts at a collision were 4.2 decades off, too high in 8, which misses, and is no better than guessing one value for all (rev-vdW-DF2 was 4.0 decades off, too high in 8, and misses). About half of those references are our estimates from the dose that saturates a face, whereas the calculation is for its best site. The 12 chances that H₂ or CH₄ reacts at a collision with a metal were 1.6 decades off, too high in 12, which passes (rev-vdW-DF2 was 1.0 decades off, too high in 10, and passes). The 43 full layers' densities were 27% off, which misses. On metals the outcome was right for 42 of 43 molecules that react on heating, and 18 of 27 that leave whole, which misses. Another 5 of its slowest cases hadn't ended. No rate was checked for a precursor of Mo, Ru or Hf, on a native oxide, or for any precursor on a layer.", "In r²SCAN+rVV10, 39 bound states moved by 0.02 eV on average (1% of the binding), and by 0.2 eV at most. The tops of 34 fastest reactions moved by 0.11 eV (11% of the barrier): four were lower by 0.1 to 0.5 eV, and three were higher, the worst by 0.8 and 1.2 eV. Once a slower reaction's top fell by 0.5 eV, which made it the fastest. Both searches share their potentials and their rules for sites, so they can miss the same path.", "Outside the rates, energies are electronic ones, extrapolated to no smearing, with no zero-point, thermal or entropy terms and no spin–orbit coupling. They hold for this slab and coverage, and the slab's size wasn't varied for this case.", "The face is one ideal slab, without steps, defects or impurities other than any that its description names, and it carries one such molecule in each cell.", "These are calculated steps on ideal slabs, and no forecast of whether or where a film grows, even where the methods agree. A rule that we built on such steps called 22 of 50 published cases of selective deposition rightly (44%), where always saying “no selectivity” gets 25.", "Our H-terminated Si(100) is taken to keep all its H, but a dimer's loss of H₂ costs only 2.2 eV on average in r²SCAN+rVV10. So a hot face has some bare dimers, whose reactions are left out, and can outweigh those that are given."], "doubts": ["This is the flat monohydride, whereas a wafer that was last cleaned in HF is rougher and richer in H.", "Some of these results are doubtful; see the notes after them."], "binding": {"reference": "The binding counts from another form of the surface, 0.48 eV below the prepared one in r²SCAN+rVV10, which was met in this search, so that the surface's own rearrangement isn't taken for binding. “The surface alone” below is that form, whose levels and dipole can differ from the prepared one's.", "value": {"quantity": "adsorption energy, which is negative where it binds. With its sign turned it's the barrier to desorption, if none lies in the way of adsorption", "eV": {"r²SCAN+rVV10": -0.07, "HSE06-D3(BJ)": -0.09, "optB88-vdW": -0.09, "rev-vdW-DF2": -0.07}, "agreement": "The slab's 4 methods with dispersion agree on the sign, and span 0.02 eV, about a value near zero."}, "held_by": "no bond or hydrogen bond, going by distances", "shortest_distances_Å": {"its H to the face's Ru": 3.17}, "states": {"the surface alone": {"bonded_neighbours_Å": {"Si53": "H77 1.48, O84 1.67, Si44 2.34, Si50 2.40", "Ru81": "O85 1.72, O82 2.18, O84 2.20, O83 2.31, Si48 2.50"}, "loewdin_charges_e": {"Si53": 0.69, "Ru81": 0.77, "mean of all atoms": 0.04}, "moments_muB": {"cell": 2.0, "Ru81": 1.22, "O85": 0.6}, "gap_eV": {"r²SCAN+rVV10": 0.89, "HSE06-D3(BJ)": 1.33}, "band_edges_from_the_vacuum_eV": {"r²SCAN+rVV10": {"highest_filled": -4.79, "lowest_empty": -3.9}, "HSE06-D3(BJ)": {"highest_filled": -5.08, "lowest_empty": -3.75}}, "dipole_e_Å": -0.24}, "the free molecule": {"bonded_neighbours_Å": {"H86": "H87 0.74", "H87": "H86 0.74"}, "loewdin_charges_e": {"H86": 0.04, "H87": 0.04, "mean of all atoms": 0.04}, "homo_lumo_gap_eV": {"r²SCAN+rVV10": 10.91, "HSE06-D3(BJ)": 11.49}}, "the bound molecule": {"bonded_neighbours_Å": {"Si53": "H77 1.48, O84 1.67, Si44 2.34, Si50 2.40", "Ru81": "O85 1.72, O82 2.18, O84 2.21, O83 2.31, Si48 2.51", "H86": "H87 0.75", "H87": "H86 0.75"}, "loewdin_charges_e": {"Si53": 0.69, "Ru81": 0.77, "H86": 0.03, "H87": 0.04, "mean of all atoms": 0.04}, "moments_muB": {"cell": 2.0, "Ru81": 1.23, "O85": 0.6}, "gap_eV": {"r²SCAN+rVV10": 0.91, "HSE06-D3(BJ)": 1.34}, "dipole_e_Å": -0.24}}, "vibrations": {"method": "r²SCAN+rVV10, harmonic, with imaginary wavenumbers written as negative", "moving_atoms": "H2", "zero_point_energy_less_the_reactants_eV": 0.05, "wavenumbers_per_cm": [4362, 282, 211, 170, 141, 51]}, "positions_Å": "Si44 -4.15 4.16 13.69; Si48 1.10 3.94 13.94; Si50 -5.03 7.69 15.00; Si53 -3.60 5.79 15.27; H77 -3.64 5.26 16.66; Ru81 -0.02 5.55 15.50; O82 1.98 4.74 15.18; O83 -0.10 7.53 14.32; O84 -2.03 6.28 14.97; O85 -0.54 4.47 16.73; H86 -2.03 7.53 17.96; H87 -1.68 6.88 17.84"}, "notes_on_the_binding": ["HSE06-D3(BJ)'s values are less sure, since the program warned of the surface alone and the bound molecule (dispersion reference change)."], "reactions": [{"sort": "transfer of its hydrogen to the fragment's O", "equation": "RuO(μ-O)₂* + H₂ → RuH(OH)(μ-O)₂*", "reacting_bonds": {"where_the_path's_search_began": "at the grafted Ru, with the molecule's hydrogen going straight to the O", "bonds_to_form": ["H87–O85", "Ru81–H86"], "bonds_to_break": ["H86–H87"]}, "outcome": "Two saddles were found on the path.", "doubts": ["Some of these results are doubtful; see the notes after them."], "reference": "Its energies count from another form of the surface, 0.48 eV below the prepared one in r²SCAN+rVV10.", "values": [{"quantity": "barrier, from the bound molecule to the highest saddle", "eV": {"r²SCAN+rVV10": 0.15, "HSE06-D3(BJ)": 0.16, "optB88-vdW": 0.22, "rev-vdW-DF2": 0.22}, "agreement": "The slab's 4 methods with dispersion span 0.07 eV, or 47% of r²SCAN+rVV10's value."}, {"quantity": "energy of the highest saddle, from the reactants apart", "eV": {"r²SCAN+rVV10": 0.08, "HSE06-D3(BJ)": 0.06, "optB88-vdW": 0.13, "rev-vdW-DF2": 0.15}, "agreement": "The slab's 4 methods with dispersion agree on the sign, and span 0.09 eV, about a value near zero."}, {"quantity": "largest rise to a saddle on the path itself, between the two states that give it in r²SCAN+rVV10", "definition": "The energy of saddle 2 less that of intermediate 1. It's the path's largest rise from a minimum to a later saddle.", "eV": {"r²SCAN+rVV10": 1.22, "HSE06-D3(BJ)": 1.14, "optB88-vdW": 1.22, "rev-vdW-DF2": 1.2}, "agreement": "The slab's 4 methods with dispersion span 0.08 eV, or 7% of r²SCAN+rVV10's value."}, {"quantity": "reaction energy with all the products on the surface, from the reactants apart", "eV": {"r²SCAN+rVV10": -1.37, "HSE06-D3(BJ)": -1.64, "optB88-vdW": -1.08, "rev-vdW-DF2": -0.99}, "agreement": "The slab's 4 methods with dispersion agree on the sign, and span 0.65 eV, or 47% of r²SCAN+rVV10's value."}], "notes": ["HSE06-D3(BJ)'s values are less sure, since the program warned of the surface before the step and the path's start (dispersion reference change).", "optB88-vdW's values are less sure, since the program warned of saddle 1 (unconfirmed state).", "rev-vdW-DF2's values are less sure, since the program warned of saddle 1 (unconfirmed state)."], "states": [{"state": "the path's start", "is": "a minimum", "energy_eV": -0.07, "lengths_Å": {"H87–O85": 2.89, "Ru81–H86": 3.74, "H86–H87": 0.75}, "bonded_neighbours_Å": {"Ru81": "O85 1.72, O82 2.18, O84 2.21, O83 2.31, Si48 2.51", "O85": "Ru81 1.72", "H86": "H87 0.75", "H87": "H86 0.75"}, "loewdin_charges_e": {"Ru81": 0.77, "O85": -0.52, "H86": 0.03, "H87": 0.04, "mean of all atoms": 0.04}, "moments_muB": {"cell": 2.0, "Ru81": 1.23, "O85": 0.6}, "gap_eV": {"r²SCAN+rVV10": 0.91, "HSE06-D3(BJ)": 1.34}, "dipole_e_Å": -0.24}, {"state": "saddle 1", "is": "a saddle", "energy_eV": 0.08, "lengths_Å": {"H87–O85": 2.67, "Ru81–H86": 2.31, "H86–H87": 0.77}, "angles_deg": {"H86–H87–O85": 90, "H87–H86–Ru81": 68}, "imaginary_wavenumber_per_cm": 199, "bonded_neighbours_Å": {"Ru81": "O85 1.72, O82 2.22, O84 2.27, O83 2.32, Si48 2.59", "O85": "Ru81 1.72", "H86": "H87 0.77", "H87": "H86 0.77"}, "loewdin_charges_e": {"Ru81": 0.84, "O85": -0.52, "H86": 0.03, "H87": 0.02, "mean of all atoms": 0.04}, "moments_muB": {"cell": 2.0, "Ru81": 1.37, "O85": 0.62}, "gap_eV": {"r²SCAN+rVV10": 0.77, "HSE06-D3(BJ)": 1.18}, "dipole_e_Å": -0.13}, {"state": "intermediate 1", "is": "a minimum", "energy_eV": -1.3, "lengths_Å": {"H87–O85": 2.51, "Ru81–H86": 1.58, "H86–H87": 2.15}, "bonded_neighbours_Å": {"Ru81": "H87 1.58, H86 1.58, O85 1.71, O83 2.29", "O85": "Ru81 1.71", "H86": "Ru81 1.58", "H87": "Ru81 1.58"}, "loewdin_charges_e": {"Ru81": 0.79, "O85": -0.5, "H86": -0.12, "H87": -0.1, "mean of all atoms": 0.04}, "moments_muB": {"cell": 2.0, "Ru81": 1.24, "O85": 0.62}, "gap_eV": {"r²SCAN+rVV10": 0.84, "HSE06-D3(BJ)": 1.66}, "dipole_e_Å": -0.63, "other_bonds_since_the_reactants": "Ru81–H87 formed, and Si48–Ru81 and Ru81–O84 parted"}, {"state": "saddle 2", "is": "a saddle", "energy_eV": -0.08, "lengths_Å": {"H87–O85": 1.36, "Ru81–H86": 1.59, "H86–H87": 2.3}, "angles_deg": {"H86–H87–O85": 82, "H87–H86–Ru81": 46}, "imaginary_wavenumber_per_cm": 1431, "bonded_neighbours_Å": {"Ru81": "H86 1.59, H87 1.66, O85 1.78, O83 2.24", "O85": "Ru81 1.78", "H86": "Ru81 1.59", "H87": "Ru81 1.66"}, "loewdin_charges_e": {"Ru81": 0.6, "O85": -0.54, "H86": -0.14, "H87": 0.16, "mean of all atoms": 0.04}, "moments_muB": {"cell": 2.0, "Ru81": 1.43, "O85": 0.5}, "gap_eV": {"r²SCAN+rVV10": 0.85, "HSE06-D3(BJ)": 1.52}, "dipole_e_Å": -0.59, "other_bonds_since_the_reactants": "Si48–Ru81 and Ru81–O84 parted"}, {"state": "the path's end", "is": "a minimum", "energy_eV": -1.37, "lengths_Å": {"H87–O85": 0.96, "Ru81–H86": 1.6, "H86–H87": 2.5}, "bonded_neighbours_Å": {"Ru81": "H86 1.60, O85 1.90, O83 2.20, O82 2.36", "O85": "H87 0.96, Ru81 1.90", "H86": "Ru81 1.60", "H87": "O85 0.96"}, "loewdin_charges_e": {"Ru81": 0.66, "O85": -0.73, "H86": -0.18, "H87": 0.42, "mean of all atoms": 0.04}, "moments_muB": {"cell": 2.0, "Ru81": 1.82, "O85": 0.16}, "gap_eV": {"r²SCAN+rVV10": 0.46, "HSE06-D3(BJ)": 1.1}, "dipole_e_Å": -0.24, "other_bonds_since_the_reactants": "Si48–Ru81 and Ru81–O84 parted"}], "vibrations_at_its_top": {"method": "r²SCAN+rVV10, harmonic, with imaginary wavenumbers written as negative", "moving_atoms": "H2ORu", "zero_point_energy_less_the_reactants_eV": 0.06, "wavenumbers_per_cm": [3988, 890, 505, 383, 338, 203, 177, 137, 132, 114, 65, -217]}, "positions_Å": {"saddle 1": "Si48 1.06 3.98 13.99; Ru81 -0.05 5.50 15.77; O82 1.96 4.75 15.22; O83 -0.11 7.47 14.55; O84 -2.07 6.19 14.99; O85 -0.61 4.25 16.81; H86 -0.46 6.91 17.56; H87 0.26 6.66 17.55", "the path's end": "Ru81 0.42 6.02 16.28; O82 1.94 4.84 14.92; O83 -0.28 7.48 14.79; O85 1.09 4.78 17.55; H86 -0.56 6.71 17.33; H87 0.82 4.95 18.46"}, "notes_on_the_results": {"doubts": ["As the surface before the step was relaxed, Si36–Si48 and Ru81–O82 formed, so it may differ from its description.", "The search met a form of the surface 0.48 eV below the one that it began from, and energies count from the lower. A state that doesn't share that form may be too high by about as much.", "The program warned of the electronic state or energy of saddle 1 (unconfirmed state).", "The program warned of the electronic state or energy of intermediate 1 (unconfirmed state)."]}}], "rates": {"about": "Rates are by transition-state theory, from each named method's energies on r²SCAN+rVV10's structures, with a value for each temperature. The spread is the range of the methods' logarithms. rev-vdW-DF2 and optB88-vdW are close kin, so their agreement shows little. Gases are ideal, with their translation, rigid rotation, symmetry number and spin. Calculated vibrations are r²SCAN+rVV10's harmonic ones, of the whole molecule and of the surface's light atoms that it engages. A small imaginary one counts as real, and any under 50 cm⁻¹ is raised to that. Every site is taken to cover 0.2 nm², to match the calculated one, to ignore its neighbours and to trap each molecule that strikes it while it's empty. Desorption follows from that by detailed balance. “At once” marks a constant over kT/h, about 10¹³ s⁻¹, where this theory fails and no spread is given. A reaction's rate is how fast an unreacted site is converted for good, if that were its only reaction. A product can fall back until its by-product leaves, or until a further step uses it up, which is assumed to take a second. Only the time that a site spends unreacted is counted, unless a reaction's note says otherwise, so a rate can exceed that step's. The rate includes the wait for a molecule, so it can't exceed the collisions, and methods that all reach that limit may still differ on the barrier. Tunnelling, other conformers and a weakly bound molecule's free gliding are left out, so the spread isn't the whole error. These are single steps on an ideal face, and not rates of growth.", "celsius": [150, 250, 350, 450], "gas_pressure_Pa": 10, "log10_collisions_with_a_site_per_second": [5.3, 5.2, 5.2, 5.1], "the_whole_molecule": {"vibrations": "calculated", "entropy_of_adsorption_J_per_mol_K_at_250_C_and_1_bar": -68, "desorption": {"log10_prefactor_per_second_at_250_C": 12.5, "arrhenius_activation_energy_eV_at_250_C": {"HSE06-D3(BJ)": 0.0}, "log10_rate_constant_per_second": {"r²SCAN+rVV10": [12.7, 12.7, 12.6, 12.6], "rev-vdW-DF2": [12.8, 12.8, 12.7, 12.7], "optB88-vdW": [12.5, 12.6, 12.5, 12.5], "HSE06-D3(BJ)": [12.5, 12.5, 12.5, 12.5], "spread": [0.3, 0.3, 0.2, 0.2]}}, "log10_share_of_sites_taken_if_it_did_not_react": {"r²SCAN+rVV10": [-7.4, -7.5, -7.5, -7.5], "rev-vdW-DF2": [-7.6, -7.6, -7.5, -7.5], "optB88-vdW": [-7.3, -7.3, -7.4, -7.4], "HSE06-D3(BJ)": [-7.2, -7.3, -7.3, -7.3], "spread": [0.4, 0.3, 0.2, 0.2]}}, "reactions": [{"equation": "RuO(μ-O)₂* + H₂ → RuH(OH)(μ-O)₂*", "note": "By r²SCAN+rVV10 at 250 °C its product mostly falls back, so its rate rests on the assumed further step, and would be higher if that is quicker. Its path passes through a minimum at -1.30 eV in r²SCAN+rVV10, and its rate includes the wait there, with another state's vibrations standing in for that minimum's. At 250 °C its product mostly returns to that minimum, so that wait rests on the assumed further step, and would be shorter if that is quicker.", "vibrations": "calculated", "over_its_transition_state_from_the_bound_molecule": {"log10_prefactor_per_second_at_250_C": 11.5, "arrhenius_activation_energy_eV_at_250_C": {"r²SCAN+rVV10": 0.14, "rev-vdW-DF2": 0.21, "optB88-vdW": 0.2, "HSE06-D3(BJ)": 0.14}, "log10_rate_constant_per_second": {"r²SCAN+rVV10": [9.8, 10.1, 10.4, 10.5], "rev-vdW-DF2": [9.0, 9.5, 9.8, 10.1], "optB88-vdW": [9.1, 9.5, 9.9, 10.1], "HSE06-D3(BJ)": [9.8, 10.1, 10.3, 10.5], "spread": [0.8, 0.6, 0.6, 0.4]}}, "log10_reverse_rate_constant_per_second": {"r²SCAN+rVV10": [-2.0, 1.1, 3.2, 4.7], "rev-vdW-DF2": [1.6, 4.0, 5.7, 6.9], "optB88-vdW": [0.8, 3.4, 5.1, 6.4], "HSE06-D3(BJ)": [-5.0, -1.3, 1.2, 3.0], "spread": [6.6, 5.3, 4.5, 3.9]}, "log10_rate_of_first_reaching_its_product_per_site_per_second": {"r²SCAN+rVV10": [2.4, 2.7, 2.9, 3.0], "rev-vdW-DF2": [1.5, 2.0, 2.3, 2.5], "optB88-vdW": [1.8, 2.2, 2.5, 2.7], "HSE06-D3(BJ)": [2.6, 2.8, 3.0, 3.2], "spread": [1.1, 0.8, 0.7, 0.7]}, "log10_rate_per_site_per_second": {"r²SCAN+rVV10": [-1.6, 0.5, -0.4, -1.7], "rev-vdW-DF2": [-1.6, -2.1, -3.4, -4.3], "optB88-vdW": [-1.7, -1.4, -2.6, -3.7], "HSE06-D3(BJ)": [-0.6, 2.0, 1.8, 0.2], "spread": [1.1, 4.1, 5.2, 4.5]}}]}, "notes_on_the_results": {"doubts": ["The fragment is taken as given, and may form too slowly, or last too briefly, to matter.", "D3's coefficients for Ru switch near these structures, by a step of about 0.14 eV for each such atom, so HSE06-D3(BJ)'s values are less sure."]}, "run_times": ["r²SCAN+rVV10 relaxation, with the learned potential PET-MAD choosing the steps, 5 runs (85 to 87 atoms): 179 to 1,858 s each on 16 vCPUs (AMD EPYC, Intel Xeon).", "r²SCAN+rVV10 single point, with a search for lower electronic states, 10 runs (85 to 87 atoms): 175 to 800 s each on 16 vCPUs (AMD EPYC, Intel Xeon).", "r²SCAN+rVV10 relaxation of a molecule in the DFT code, with the learned potential PET-MAD choosing the steps (2 atoms): 13 s on 8 vCPUs (AMD EPYC).", "r²SCAN+rVV10 single point of a molecule in the DFT code, with a search for lower electronic states (2 atoms): 18 s on 8 vCPUs (AMD EPYC).", "search for the step's paths with the learned potential PET-MAD and D3(BJ) (87 atoms): 3,090 s on 16 vCPUs (AMD EPYC).", "first guesses at the step's saddles with the learned potential PET-MAD and D3(BJ) (87 atoms): 377 s on 16 vCPUs (AMD EPYC).", "searches for saddles and their ends with a learned potential, and not DFT, 3 runs (87 atoms): 10 to 759 s each on one shared H100.", "turning groups about their bonds, with no energies: 2 s on 4 vCPUs (AMD EPYC).", "checks of the proposed structures with the learned potential PET-MAD and D3(BJ) (87 atoms): 201 s on 8 vCPUs (AMD EPYC).", "r²SCAN+rVV10 search for saddles and their ends in the DFT code, with the learned potential PET-MAD choosing the steps (87 atoms): 15,544 s on 32 vCPUs (Intel Xeon).", "anneals by molecular dynamics, and relaxations with a learned potential, and not DFT (87 atoms): 66 s on one shared H100.", "rev-vdW-DF2 single point of a molecule in the DFT code, with a search for lower electronic states (2 atoms): 10 s on 8 vCPUs (AMD EPYC).", "optB88-vdW single point of a molecule in the DFT code, with a search for lower electronic states (2 atoms): 10 s on 8 vCPUs (AMD EPYC).", "HSE06-D3(BJ) single point of a molecule in the DFT code, with a search for lower electronic states (2 atoms): 9 s on 8 vCPUs (AMD EPYC).", "rev-vdW-DF2 single point, with a search for lower electronic states (85 atoms): 402 s on 16 vCPUs (Intel Xeon).", "optB88-vdW single point, with a search for lower electronic states (85 atoms): 368 s on 16 vCPUs (Intel Xeon).", "HSE06-D3(BJ) single point, with a search for lower electronic states (85 atoms): 1,858 s on 16 vCPUs (Intel Xeon).", "rev-vdW-DF2 single points on 5 structures in the DFT code, with a search for lower electronic states (87 atoms): 4,907 s on 16 vCPUs (Intel Xeon).", "optB88-vdW single points on 5 structures in the DFT code, with a search for lower electronic states (87 atoms): 862 s on 16 vCPUs (AMD EPYC).", "HSE06-D3(BJ) single points on 5 structures in the DFT code, with a search for lower electronic states (87 atoms): 4,190 s on 16 vCPUs (Intel Xeon).", "r²SCAN+rVV10 force constants by finite differences in the DFT code, 5 runs (85 to 87 atoms): 534 to 1,610 s each on 16 vCPUs (Intel Xeon).", "r²SCAN+rVV10 force constants by finite differences in the DFT code (2 atoms): 25 s on 8 vCPUs (AMD EPYC)."]}